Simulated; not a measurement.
{"formula": "K3OI", "space_group": "Pm-3m", "property": "spin–orbit splittings at the band edges", "method": {"name": "r²SCAN with spin–orbit coupling", "program": "dft", "known_error": "In our tests on 11 semiconductors with no atom heavier than tellurium, r²SCAN's split-off energies were typically 5% under the measured ones (in Carrier and Wei, arXiv:cond-mat/0403409), while its gaps are usually too narrow, and its spin splittings have had only one test against measurement (Sakano et al., arXiv:1205.3005)."}, "notes": ["The bands, and so the gap, were made self-consistent with spin–orbit coupling, with no atom moved.", "The crystal has an inversion, which with time reversal keeps every level twofold, so no band's spins are split.", "The remaining notes are on the crystal's structure and ground state.", "The gap in r²SCAN+rVV10 is typically 20 to 30% too narrow, by our tests."], "caution": "The crystal's structure or ground state is in some doubt; see the notes after the results.", "structure": {"cell": {"a": 5.25}, "sites": [["K", "3c", 0, 0.5, 0.5], ["O", "1b", 0.5, 0.5, 0.5], ["I", "1a", 0, 0, 0]], "relaxed_in": "r²SCAN+rVV10", "starting_structure": "a measured one from the Crystallography Open Database"}, "values": {"r²SCAN_gap_without_the_coupling_eV": 1.66, "r²SCAN_gap_with_the_coupling_eV": 1.65, "valence_top_at": "Γ", "conduction_bottom_at": "Γ", "valence_split_off_energy_eV": 0.029, "valence_spin_splitting_meV": 0, "valence_spin_splitting_coefficient_α_eV_Å": 0, "conduction_spin_splitting_meV": 0, "conduction_spin_splitting_coefficient_α_eV_Å": 0}, "ground_state": {"method": "r²SCAN+rVV10", "program": "dft", "energy_above_hull_meV_per_atom": 0, "magnetic_order": "none"}, "notes_on_the_results": {"notes": ["Without the coupling, the valence edge at Γ is a threefold level. With it, the edge there is fourfold, counting spins, and a twofold level lies 29 meV lower, which is the split-off energy.", "Without the coupling, the conduction edge isn't a threefold level that lies clear of the other bands, so it gets no split-off energy.", "The remaining notes are on the crystal's structure and ground state.", "Learned potentials relaxed some other structures of this formula and put them higher, and DFT didn't calculate them, so one may still be lower."]}, "run_times": {"this_property": ["r²SCAN single point, 2 runs (5 atoms): 5 s (54 k-points) and 5 s (256 k-points) on 4 vCPUs (AMD EPYC).", "r²SCAN single point with band energies, 2 runs (5 atoms, 54 k-points): 5 s (bands at 2 k-points) and 7 s (bands at 36 k-points) on 4 vCPUs (AMD EPYC).", "r²SCAN+SOC single point with band energies (5 atoms, 54 k-points, with a search for the band edges over many further k-points): 6 s on 16 vCPUs (AMD EPYC).", "Together these used 3.1 vCPU-minutes."]}}